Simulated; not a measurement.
{"formula": "Ca3Rh8B6", "space_group": "Fmmm", "property": "electron–phonon coupling and superconductivity", "method": {"name": "Harmonic phonons and their coupling to the electrons by linear response in r²SCAN, without spin–orbit coupling, and then the isotropic Eliashberg equations, with an assumed μ* of 0.13, the conventional value (arXiv:cond-mat/9604124), which we take at the phonons' root mean square energy", "program": "dft", "known_error": "In our tests on 39 superconductors it gave 0.3 to 5.5 times the measured transition temperature, and typically 1.3 times, on 20 its λ was typically 1.5 times the value inferred from experiment, and a few metals that hardly superconduct, or don't, got transitions of up to 12 K."}, "notes": ["The mesh of phonons stands for a supercell 12 Å wide. The electrons' smearing of 0.4 eV, with which the phonons were calculated, can hide a weak charge-density wave. For the sums over the Fermi surface, the phonons and their coupling were interpolated onto a much denser mesh.", "A transition temperature of zero means that none was found down to 0.1 K."], "caution": "Some of these results are doubtful; see the notes after them.", "values": {"electron_phonon_coupling_lambda": 0.34, "lambda_by_the_element_that_moves": {"Ca": 0.06, "Rh": 0.18, "B": 0.1}, "three_lowest_branches_share_of_lambda_percent": 9, "most_strongly_coupled_share_of_the_zone_that_gives_half_of_lambda_percent": 41, "superconducting_temperature_K": 0.0, "superconducting_temperature_at_other_mu_star_K": {"0.10": 0.33, "0.16": 0}, "superconducting_temperature_anisotropic_K": 0.54, "sommerfeld_coefficient_with_phonon_enhancement_mJ_per_K2_per_mol_of_formula_units": 15, "states_of_both_spins_at_fermi_level_per_eV_per_atom": 0.27, "plasma_energy_eV": 3.4, "root_mean_square_fermi_speed_1e6_m_per_s": 0.46, "coupling_weighted_logarithmic_mean_phonon_energy_meV": 25, "coupling_weighted_root_mean_square_phonon_energy_meV": 37, "lambda_times_mean_square_phonon_energy_meV2": 460, "phonon_energy_below_which_half_of_lambda_lies_meV": 21, "highest_phonon_energy_meV": 88}, "structure": {"cell": {"a": 5.499, "b": 9.725, "c": 17.01}, "sites": [["Ca", "4a", 0, 0, 0], ["Ca", "8i", 0, 0, 0.1821], ["Rh", "8f", 0.25, 0.25, 0.25], ["Rh", "8i", 0, 0, 0.4136], ["Rh", "16j", 0.25, 0.25, 0.0848], ["B", "8h", 0, 0.3335, 0], ["B", "16m", 0, 0.16, 0.3288]], "relaxed_in": "r²SCAN", "starting_structure": "a measured one from the Crystallography Open Database"}, "measured": ["The measured superconducting critical temperature is 4 K (quoted by Lei and Hosono, arXiv:1309.5776, 2013)."], "ground_state": {"method": "r²SCAN", "program": "dft", "energy_above_hull_meV_per_atom": 0, "magnetic_order": "none"}, "notes_on_the_results": {"notes": ["The anisotropic transition temperature is from equations that let the gap vary over the Fermi surface, and follow the density of states away from the Fermi level. Its large difference from the isotropic one may rest on the coupling between a few states, which the mesh may not resolve.", "With an eighth of the points on the mesh for the Fermi surface, λ comes out within 1%. The full mesh's density of states is within 3% of the converged one. The phonons' own mesh wasn't refined. The phonons were calculated directly at none of the wavevectors that would double the primitive cell, so an instability there could be missed.", "A run warned that the anisotropic equations gave gaps of both signs. An assumed μ* can then stand for too little repulsion, so their transition temperature may be too high."]}, "run_times": {"this_property": ["r²SCAN single point (17 atoms, 48 k-points): 9 s on 4 vCPUs (AMD EPYC).", "r²SCAN single point (17 atoms, 405 k-points): 15 s on 16 vCPUs (Intel Xeon).", "r²SCAN relaxation (17 atoms, 192 k-points, 3 steps): 9 s on 16 vCPUs (AMD EPYC).", "r²SCAN DFPT electron–phonon coupling with its ground state, Boltzmann resistivity and Eliashberg equations (17 atoms, 243 k-points, 9-point q-mesh, 4,608-point fine k- and q-mesh): 61 min on 60 vCPUs (AMD EPYC).", "Together these used 62 vCPU-hours."]}}